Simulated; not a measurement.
{"formula": "HfTi2Au6", "space_group": "C2/m", "property": "relaxed structure and formation energy", "method": {"name": "r²SCAN", "program": "our DFT code", "known_error": "On alloys and other crystals with few anions or none in our tests, it missed measured formation enthalpies by 0.05 eV per atom and volumes by 1.5% on average. Its competing phases and elements may have used any of our builds. Put on one zero, their energies agreed within 0.13 meV per atom in nine of ten, but about one magnetic run in fifty ended in another state."}, "notes": ["A learned potential took the relaxation's first steps, and DFT finished it. No distortion of lower symmetry was looked for, except any that an order of spins or orbitals brings, so the crystal may be unstable against one.", "The values with spin–orbit coupling rest on a further run, with no atom moved and the spins started along c. All the others leave it out. In our tests on six compounds, our DFT code and VASP differed by 0.01 eV per atom on average in the coupling's effect on the formation energy.", "The hull is built from a list of measured and predicted phases of these elements, in the same method. Most of those were relaxed by a learned potential and then loosely by DFT, which in a few left the potential's cell as it was.", "In our tests the cohesive energies of 22 transition metals missed by 0.4 eV per atom on average, and a compound carries its elements' errors in proportion.", "The states at the Fermi level are averaged over about 0.1 eV.", "A label such as Au1 counts that element's sites, in the structure's order.", "The formation energy is relative to hcp Hf, ω-Ti (lower in r²SCAN than its usual form) and fcc Au.", "Our list of phases has no other structure of this formula, so none was compared.", "r²SCAN can give a metal moments that are too large, or that the real one lacks, and can choose the wrong order."], "values": {"formation_energy_eV_per_atom": -0.441, "energy_above_hull_meV_per_atom": 84, "cohesive_energy_eV_per_atom": 4.47, "band_gap_eV": 0.0, "states_at_fermi_level_per_eV_per_atom": 0.62, "unenhanced_sommerfeld_coefficient_mJ_per_K2_per_mol_of_atoms": 1.46, "density_g_per_cm3": 15.26, "volume_Å3_per_atom": 17.6, "magnetic_order": "antiferromagnetic", "kind_of_order_is_decided_in_this_method": true, "net_moment_μB_per_formula_unit": 0.0, "formation_energy_with_spin_orbit_eV_per_atom": -0.473, "band_gap_with_spin_orbit_eV": 0.0, "states_at_fermi_level_with_spin_orbit_per_eV_per_atom": 0.65, "dimensions_of_bonding": 3, "is_polar": false, "nearest_neighbours_Å": {"Au–Au": 2.82, "Hf–Au": 2.83, "Ti–Au": 2.84}, "neighbours": {"Hf": "10 Au at 2.83 to 2.88 Å and 4 Ti at 3.52 Å", "Ti": "10 Au (2 at 2.84, 4 at 2.85 and 4 at 2.88 Å), 2 Ti at 3.51 Å and 2 Hf at 3.52 Å", "Au1": "5 Au at 2.82 to 2.89 Å, 3 Hf (1 at 2.83, 1 at 2.85 and 1 at 2.87 Å) and 2 Ti at 2.88 Å", "Au2": "5 Au at 2.83 to 2.89 Å, 4 Ti (1 at 2.84, 2 at 2.85 and 1 at 2.88 Å) and 1 Hf at 2.88 Å"}, "lowest_mixture_of_other_formulas": [{"formula": "TiAu2", "space_group": "Cmcm", "share_of_atoms": 0.667, "formation_energy_eV_per_atom": -0.489, "structure_is_from": "our own calculations"}, {"formula": "HfAu2", "space_group": "I4/mmm", "share_of_atoms": 0.333, "formation_energy_eV_per_atom": -0.596, "structure_is_from": "the Materials Project"}], "energy_above_that_mixture_meV_per_atom": 84}, "structure": {"cell": {"a": 4.93, "b": 15.04, "c": 4.93, "beta": 119.91}, "sites": [["Hf", "2a", 0, 0, 0], ["Ti", "4h", 0, 0.1669, 0.5], ["Au", "4i", 0.3295, 0, 0.6665], ["Au", "8j", 0.1662, 0.3334, 0.8348]], "relaxed_in": "r²SCAN", "before_relaxation": {"source": "a calculated one from the Alexandria database", "space_group": "C2/m", "cell": {"a": 4.957, "b": 15.186, "c": 4.944, "beta": 119.69}, "sites": [["Hf", "2a", 0, 0, 0], ["Ti", "4h", 0, 0.1658, 0.5], ["Au", "4i", 0.3299, 0, 0.6661], ["Au", "8j", 0.1679, 0.3332, 0.834]]}}, "run_times": {"relaxation_and_ground_state": ["The learned potential PET-MAD, first guess at the structure, which DFT may not use (9 atoms): 10 s on 4 vCPUs (AMD EPYC).", "Our DFT code, r²SCAN single point, 2 runs (9 atoms): 23 s (60 k-points, spin-polarised) and 26 s (320 k-points, light settings) on 4 vCPUs (Intel Xeon).", "Our DFT code, r²SCAN single point, 15 runs (spin-polarised): from 13 s (9 atoms, 320 k-points, light settings) to 55 s (18 atoms, 300 k-points) on 16 vCPUs (AMD EPYC), summing to 6.9 min.", "Our DFT code, r²SCAN relaxation, 2 runs (spin-polarised): 32 s (9 atoms, 320 k-points, 5 steps) and 80 s (18 atoms, 300 k-points, 4 steps) on 16 vCPUs (AMD EPYC).", "Our DFT code, r²SCAN single point with band energies (18 atoms, 300 k-points, bands at 222 k-points, spin-polarised): 1.9 min on 16 vCPUs (AMD EPYC).", "Our DFT code, r²SCAN single point with density of states (18 atoms, 60 k-points, 480-point k-mesh for the density of states, spin-polarised): 31 s on 16 vCPUs (AMD EPYC).", "Our DFT code, r²SCAN+SOC single point with density of states (18 atoms, 60 k-points, 480-point k-mesh for the density of states): 2.9 min on 16 vCPUs (AMD EPYC).", "Together these used 3.8 vCPU-hours."]}}